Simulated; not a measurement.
{"formula": "Ru2AlSi", "space_group": "P4/mmm", "property": "plasma frequency and Fermi velocity", "method": {"name": "r²SCAN", "program": "The DFT code and BoltzTraP2 26.3.1", "known_error": "In our tests on 28 metals, its plasma frequencies missed the measured ones by 13% in the median and were mostly too high, most of all in the magnets Fe and FeSn, at 1.7 and 2.6 times the measured."}, "notes": ["BoltzTraP2 interpolated the bands from 354 irreducible k-points. The sums over the Fermi surface are at 300 K, without spin–orbit coupling. The plasma frequency is Drude's, unscreened. All electrons are taken to have one mean free path λ, which isn't calculated. Correlations that make electrons heavier are left out."], "values": {"plasma_frequency_eV": 6.65, "rms_fermi_velocity_1e5_m_per_s": 7.27, "resistivity_times_mean_free_path_1e-16_ohm_m2": 9.6, "lowest_plasma_frequency_eV": 6.36, "highest_plasma_frequency_eV": 6.79, "resistivity_times_mean_free_path_along_best_axis_1e-16_ohm_m2": 9.25, "resistivity_times_mean_free_path_along_worst_axis_1e-16_ohm_m2": 10.4}, "structure": {"cell": {"a": 2.934, "c": 5.906}, "sites": [["Ru", "2g", 0, 0, 0.2628], ["Al", "1c", 0.5, 0.5, 0], ["Si", "1d", 0.5, 0.5, 0.5]], "relaxed_in": "r²SCAN", "starting_structure": "a calculated one from the Open Quantum Materials Database"}, "ground_state": {"method": "r²SCAN", "program": "dft", "energy_above_hull_meV_per_atom": 0, "magnetic_order": "none"}, "notes_on_the_results": {"notes": ["The plasma frequency is 6.79 eV in the ab plane and 6.36 along c, with a root mean square of 6.65. On their own k-mesh, these sums have 0.41 states per eV and atom at the Fermi level.", "The resistivity times λ is 9.25 × 10⁻¹⁶ Ω m² in the ab plane and 10.4 along c, with a harmonic mean of 9.60."]}, "run_times": {"this_property": ["r²SCAN single point with band energies, 3 runs (4 atoms, 968 k-points): from 9 s (bands at 147 k-points) to 12 s (bands at 320 k-points) on 4 vCPUs (AMD EPYC), summing to 30 s.", "BoltzTraP2, band interpolation and Boltzmann transport, 2 runs (4 atoms, 5 bands): 13 s (147 irreducible k-points) and 14 s (354 irreducible k-points) on 4 vCPUs (AMD EPYC).", "Together these used 3.8 vCPU-minutes."]}}